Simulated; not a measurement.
{"title": "A matched pair for the selective deposition of Ru: RuCp₂, with Hacac as the inhibitor, on Cu(111) and on SiOCH", "precursor": "RuCp₂ [bis(cyclopentadienyl)ruthenium]", "inhibitor": "Hacac [acetylacetone (enol)]", "co-reactant": "H₂ [hydrogen]", "series": ["Selective deposition: each precursor, after Hacac [acetylacetone (enol)], on two surfaces. The first is bare Cu(111), and the second is methylated amorphous SiO₂ (a model of SiOCH), with 2.8 Si–CH₃ and 1.4 OH per nm²", "Selective deposition: RuCp₂ [bis(cyclopentadienyl)ruthenium], after each inhibitor, on two surfaces. The first is bare Cu(111), and the second is methylated amorphous SiO₂ (a model of SiOCH), with 2.8 Si–CH₃ and 1.4 OH per nm²"], "method": "Plane-wave PAW DFT, on periodic slabs. Learned potentials quenched any glass and proposed the poses and paths, and r²SCAN+rVV10 refined the lowest, so it gives the structures, bond lengths and charges. The other functionals' energies are single points on those structures, with hybrids only where the slab has a gap. A lower pose or path may exist, and only a few sorts of first reaction were searched. On a layer those were up to three sorts at what is left of the surface, and one attack on the inhibitor.", "known_errors": "Such calculations failed our test of whether they predict a measured selectivity. A kinetic rule, which we fixed beforehand, turned their energies into a call of growth on one surface, on the other, or with no selectivity. It was right for 22 of 50 published cases (44%), where always saying “no selectivity” is right for 25. Of the 25 selective cases it got 6 and had 3 backwards, and it called 9 of the other 25 selective. Where all the functionals agreed it was right for 19 of 38. On 24 further cases it got 11, as does that same guess. This tests the slabs, the energies and that rule together, and says nothing of any one energy's accuracy. The simpler comparisons of rates that are given here weren't tested themselves, and neither they nor the methods' agreement should be read as a forecast of whether or where a film grows. Each surface is one small, ideal patch, which is taken to stay as it is. A rate is that of the most reactive site that was found, however scarce, so a face with few such sites can seem as reactive as one with many. Steps, grain boundaries, dirt, later reactions, the precursor's decomposition in the gas and the growth of nuclei are left out, so a ratio of first steps' rates isn't a film's selectivity. This method's transition states missed our check against measurements: r²SCAN+rVV10 put 18 of 19, mostly of small molecules on silicon and metals, lower against the gas than experiments do, and was off by 0.38 eV on average (76% of their mean size, or 3.7 decades in a rate at 250 °C), and rev-vdW-DF2 by 0.30 eV (59%). A second check judged r²SCAN+rVV10's mean errors by pass marks that we fixed beforehand. Its measurements are mostly of small molecules, and its desorptions mostly of weakly bound ones, near 200 K. The 55 free-energy barriers to desorption from metals were 22% off, mostly too high, which passes, but is no better than guessing one value for all (rev-vdW-DF2 was 30% off, mostly too low, and misses). Without Au and Ag r²SCAN+rVV10's error is 32%, which would miss. The 31 on bare oxides and graphite were 18% off, which passes (rev-vdW-DF2 was 29% off, and misses). The 20 prefactors of desorption were 1.5 decades off, mostly too high, which only just passes, but is no better than guessing one value for all. The 16 free-energy barriers to a first reaction on metals were 26% off, mostly too low, which misses (rev-vdW-DF2 was 26% off, mostly too low, and misses). The 14 free-energy barriers to a layer's decomposition on metals were 51% off, mostly too high, which misses, and is no better than guessing one value for all (rev-vdW-DF2 was 50% off, and misses). The worst was four times too high, in a perfect layer that left its fragments no free site, and 3 more layers gave no value. The 10 chances that a precursor reacts at a collision were 4.2 decades off, too high in 8, which misses, and is no better than guessing one value for all (rev-vdW-DF2 was 4.0 decades off, too high in 8, and misses). About half of those references are our estimates from the dose that saturates a face, whereas the calculation is for its best site. The 12 chances that H₂ or CH₄ reacts at a collision with a metal were 1.6 decades off, too high in 12, which passes (rev-vdW-DF2 was 1.0 decades off, too high in 10, and passes). The 43 full layers' densities were 27% off, which misses. On metals the outcome was right for 42 of 43 molecules that react on heating, and 18 of 27 that leave whole, which misses. Another 5 of its slowest cases hadn't ended. No rate was checked for a precursor of Mo, Ru or Hf, on a native oxide, or for any precursor on a layer. The SiOCH slab may not be in its lowest form. ", "definitions": "Energies are electronic ones, in eV, with no zero-point term. A binding energy, a top and a reaction energy count from the surface and the molecule apart, and are negative where they lie lower. A reaction's top is its highest saddle, or what stands in for one, and its products may lie higher still. Its barrier is that top above the whole molecule's bound state, as it's given. No barrier was searched between that state and the gas or a path's start, so the desorption barrier is taken as the binding's size. A reaction's values are those of the site where its path was followed, and its product may lie lower at another. A table of the fastest reaction's rates takes each method's own fastest at each temperature. But on a layer each reaction's way in from the gas was followed too, and gives the top where it's the harder step. A layer's loss counts from the intact layer, with any co-reactant apart. It's that of one of the better-held molecules, so a weaker one may go sooner, and the last ones later. A method that has no value for it is given r²SCAN+rVV10's in the fates. Those and the uptakes are a freshly dosed layer's, before any co-reactant. A star marks what is bound to the surface, and ·H a molecule or ligand that has taken up a hydrogen.", "rates": {"about": "Rates are by transition-state theory, from each named method's energies on r²SCAN+rVV10's structures, with a value for each temperature. The spread is the range of the methods' logarithms. rev-vdW-DF2 and optB88-vdW are close kin, so their agreement shows little. Gases are ideal, with their translation, rigid rotation, symmetry number and spin. Calculated vibrations are r²SCAN+rVV10's harmonic ones, of the whole molecule and of the surface's light atoms that it engages. A small imaginary one counts as real, and any under 50 cm⁻¹ is raised to that. Estimated vibrations come from a rule of ours, which turns a gas's rigid motions into soft vibrations and is fitted to calculated ones, so their prefactors are only typical ones. On 919 calculated states, most of them outside that fit, it misses the free energy's thermal part by 12% on average (about 13-fold in a rate at 280 °C), and by far more with bulky ligands, so it's shifted to match a like calculated state where there is one. For a bulky precursor that is bonded or reacting on an insulator's layer, that shift instead comes from fits of ours to how tightly its structure is held, made on about 4,000 calculated states. With each face left out in turn, they miss those states' thermal part by 5% on average (about threefold in a rate at 250 °C). They're less sure in the most crowded states, and at a top that is no saddle. On a conductor's layer the same fits are used, and are less sure, since they were made on insulators. They're corrected there by half of their mean miss on the clean face, for that precursor or else for others. Every site is taken to cover 0.2 nm², to match the calculated one, to ignore its neighbours and to trap each molecule that strikes it while it's empty. Desorption follows from that by detailed balance. “At once” marks a constant over kT/h, about 10¹³ s⁻¹, where this theory fails and no spread is given. A reaction's rate is how fast an unreacted site is converted for good, if that were its only reaction. A product can fall back until its by-product leaves, or until a further step uses it up, which is assumed to take a second. Only the time that a site spends unreacted is counted, so a rate can exceed that step's. A layer's group that leaves as a molecule counts as lost only once it's in the gas. An H atom that splits off an arriving molecule on a metal is assumed not to return. The rate includes the wait for a molecule, so it can't exceed the collisions, and methods that all reach that limit may still differ on the barrier. Tunnelling, other conformers and a weakly bound molecule's free gliding are left out, so the spread isn't the whole error. These are single steps on an ideal face, and not rates of growth.", "celsius": [150, 250, 350], "pressures_Pa": {"precursor": 10, "inhibitor": 100, "co-reactant": 100}}, "surfaces": {"Cu(111)": {"is": "bare Cu(111)", "work_function_eV": {"r²SCAN+rVV10": 4.93}}, "SiOCH": {"is": "methylated amorphous SiO₂ (a model of SiOCH), with 2.8 Si–CH₃ and 1.4 OH per nm²", "note": "This is one patch of 1.5 nm² of one glass, whose sites differ from each other and from other patches'. It has strained small rings, and hollows about 5 Å deep. Its methyls are all on top, where a real low-k film also has them inside, and often pores.", "slab's_band_edges_from_the_vacuum_eV": {"r²SCAN+rVV10": {"highest_filled": -7.73, "lowest_empty": -1.43}, "HSE06-D3(BJ)": {"highest_filled": -8.57, "lowest_empty": -1.24}}}}, "precursor_on_the_clean_surfaces": {"Cu(111)": {"cell": "0.88 nm², 64 atoms before the gas, 4×4 k-points and 510 eV", "whole_molecule": {"shortest_distances_Å": {"its C to the face's Cu": 2.85}, "bader_charge_of_the_bound_molecule_e": 0.02, "binding_energy_eV": {"r²SCAN+rVV10": -0.81, "rev-vdW-DF2": -0.57, "optB88-vdW": -0.68, "spread": "0.24 eV (30%)"}, "vibrations": "calculated", "desorption": {"log10_prefactor_per_second_at_250_C": 15.9, "log10_rate_constant_per_second": {"r²SCAN+rVV10": [7.4, 9.0, 10.1], "rev-vdW-DF2": [10.3, 11.4, 12.1], "optB88-vdW": [8.9, 10.2, 11.1], "spread": [2.9, 2.4, 2.0]}}}, "fastest_reaction_by_r²SCAN+rVV10_at_250_C": {"equation": "RuCp₂ → C₁₀H₉Ru* + H*, by C–H scission", "doubts": ["Some of these results are doubtful; see the notes after them."], "sort": "scission of one of its C–H bonds", "lengths_at_its_top_Å": {"C–H, parting": 1.71}, "bader_charge_of_the_gas's_atoms_at_its_end_e": -0.64, "barrier_eV": {"r²SCAN+rVV10": 1.03, "rev-vdW-DF2": 1.03, "optB88-vdW": 1.08, "spread": "0.05 eV (5%)"}, "top_eV": {"r²SCAN+rVV10": 0.22, "rev-vdW-DF2": 0.47, "optB88-vdW": 0.4, "spread": "0.25 eV (114%)"}, "reaction_energy_eV": {"r²SCAN+rVV10": -0.73, "rev-vdW-DF2": -0.23, "optB88-vdW": -0.27, "spread": "0.50 eV (68%)"}, "vibrations": "calculated", "log10_prefactor_per_second_at_250_C": 12.3, "notes_on_the_results": {"doubts": ["By r²SCAN+rVV10 at 250 °C its H could return within a second, so its rate holds only if that H is carried off.", "Its reaction energy is that of a lower form of the product, to which no way was calculated."]}}, "log10_rate_of_the_fastest_reaction_per_site_per_second": {"r²SCAN+rVV10": [-1.4, -1.1, -0.9], "rev-vdW-DF2": [-4.4, -3.5, -2.8], "optB88-vdW": [-3.6, -2.8, -2.3], "spread": [3.0, 2.4, 1.9]}, "other_reactions": [{"equation": "RuCp₂ → Ru(C₅H₅)* + C₅H₅*", "doubts": ["Some of these results are doubtful; see the notes after them."], "r²SCAN+rVV10": {"top_eV": 1.75, "reaction_energy_eV": -0.65}, "notes_on_the_results": {"doubts": ["Its saddle is very loose, or another motion's."]}}]}}, "inhibitor_on_the_clean_surfaces": {"Cu(111)": {"cell": "0.88 nm², 64 atoms before the gas, 4×4 k-points and 540 eV", "whole_molecule": {"shortest_distances_Å": {"its O to the face's Cu": 2.33}, "bader_charge_of_the_bound_molecule_e": -0.06, "binding_energy_eV": {"r²SCAN+rVV10": -0.81, "rev-vdW-DF2": -0.54, "optB88-vdW": -0.69, "spread": "0.27 eV (33%)"}, "vibrations": "calculated", "desorption": {"log10_prefactor_per_second_at_250_C": 16.5, "log10_rate_constant_per_second": {"r²SCAN+rVV10": [7.9, 9.5, 10.6], "rev-vdW-DF2": [11.1, 12.2, 12.8], "optB88-vdW": [9.3, 10.7, 11.6], "spread": [3.2, 2.7, 2.2]}}}, "fastest_reaction_by_r²SCAN+rVV10_at_250_C": {"equation": "Hacac → acac* + H*, by O–H scission", "doubts": ["Some of these results are doubtful; see the notes after them."], "sort": "scission of its O–H bond", "lengths_at_its_top_Å": {"O–H, parting": 1.39}, "bader_charge_of_the_gas's_atoms_at_its_end_e": -1.04, "barrier_eV": {"r²SCAN+rVV10": 1.0, "rev-vdW-DF2": 1.08, "optB88-vdW": 1.11, "spread": "0.11 eV (11%)"}, "top_eV": {"r²SCAN+rVV10": 0.19, "rev-vdW-DF2": 0.54, "optB88-vdW": 0.42, "spread": "0.35 eV (184%)"}, "reaction_energy_eV": {"r²SCAN+rVV10": -1.01, "rev-vdW-DF2": -0.4, "optB88-vdW": -0.54, "spread": "0.61 eV (60%)"}, "vibrations": "calculated", "log10_prefactor_per_second_at_250_C": 12.7, "notes_on_the_results": {"doubts": ["By r²SCAN+rVV10 at 250 °C its H could return within a second, so its rate holds only if that H is carried off.", "Its reaction energy is that of a lower form of the product, to which no way was calculated."]}}, "log10_rate_of_the_fastest_reaction_per_site_per_second": {"r²SCAN+rVV10": [0.5, 0.6, 0.8], "rev-vdW-DF2": [-3.7, -2.8, -2.1], "optB88-vdW": [-2.2, -1.6, -1.1], "spread": [4.2, 3.4, 2.9]}, "other_reactions": [{"equation": "Hacac → C₅H₇O₂* + H*, by C–H scission", "r²SCAN+rVV10": {"top_eV": 0.07, "reaction_energy_eV": -0.78}}]}, "SiOCH": {"whole_molecule": {"shortest_distances_Å": {"its O to the face's H": 1.67}, "bader_charge_of_the_bound_molecule_e": 0.04, "binding_energy_eV": {"r²SCAN+rVV10": -0.84, "rev-vdW-DF2": -0.79, "optB88-vdW": -1.01, "HSE06-D3(BJ)": -0.89, "ωB97M-V": -0.87, "spread": "0.22 eV (26%)"}, "vibrations": "calculated", "desorption": {"log10_prefactor_per_second_at_250_C": 17.5, "log10_rate_constant_per_second": {"r²SCAN+rVV10": [8.8, 10.5, 11.6], "rev-vdW-DF2": [9.4, 11.0, 12.0], "optB88-vdW": [6.8, 8.9, 10.3], "HSE06-D3(BJ)": [8.2, 10.0, 11.2], "ωB97M-V": [8.5, 10.2, 11.4], "spread": [2.6, 2.1, 1.7]}}}, "fastest_reaction_by_r²SCAN+rVV10_at_250_C": {"equation": "OH* + Hacac → acac* + H₂O", "doubts": ["Its top is the highest structure on the lowest way through all that DFT's search calculated, and may be no true saddle.", "Some of these results are doubtful; see the notes after them."], "sort": "condensation of its O–H with the face's O–H group", "lengths_at_its_top_Å": {"O–H, parting": 2.33, "Si–O, parting": 2.37, "H–O, forming": 0.98, "Si–O, forming": 1.65}, "barrier_eV": {"r²SCAN+rVV10": 1.14, "rev-vdW-DF2": 1.24, "optB88-vdW": 1.19, "HSE06-D3(BJ)": 1.22, "ωB97M-V": 1.07, "spread": "0.17 eV (15%)"}, "top_eV": {"r²SCAN+rVV10": 0.29, "rev-vdW-DF2": 0.45, "optB88-vdW": 0.18, "HSE06-D3(BJ)": 0.33, "ωB97M-V": 0.2, "spread": "0.27 eV (93%)"}, "reaction_energy_with_the_by_product_in_the_gas_eV": {"r²SCAN+rVV10": 0.31, "rev-vdW-DF2": 0.36, "optB88-vdW": 0.1, "HSE06-D3(BJ)": 0.22, "ωB97M-V": 0.09, "spread": "0.27 eV (87%)"}, "the_same_with_the_product_settled_to_a_lower_form_which_the_rates_do_not_use_eV": {"r²SCAN+rVV10": 0.0, "rev-vdW-DF2": 0.05, "optB88-vdW": -0.13, "HSE06-D3(BJ)": -0.03, "ωB97M-V": -0.12, "spread": "0.18 eV"}, "desorption_barrier_of_the_by_product_eV": {"r²SCAN+rVV10": 0.28, "rev-vdW-DF2": 0.21, "optB88-vdW": 0.26, "HSE06-D3(BJ)": 0.23, "ωB97M-V": 0.26, "spread": "0.07 eV (25%)"}, "vibrations": "calculated", "log10_prefactor_per_second_at_250_C": 11.7, "notes_on_the_results": {"doubts": ["An approximate top stands in for its transition state, so its rate is rough."]}}, "log10_rate_of_the_fastest_reaction_per_site_per_second": {"r²SCAN+rVV10": [-5.6, -4.7, -4.0], "rev-vdW-DF2": [-7.5, -6.2, -5.3], "optB88-vdW": [-4.3, -3.6, -3.1], "HSE06-D3(BJ)": [-6.1, -5.0, -4.3], "ωB97M-V": [-4.4, -3.7, -3.2], "spread": [3.2, 2.6, 2.2]}, "other_reactions": [{"equation": "Hacac → acac* + H*, by O–H scission, opening one of the face's Si–O bonds", "r²SCAN+rVV10": {"top_eV": 0.83, "reaction_energy_eV": -1.02}, "notes_on_the_results": {"doubts": ["A path with a saddle 0.10 eV lower was passed over, for its poorer product or its other stages."]}}]}}, "inhibitor_layers": {"Cu(111)": {"form": "a layer of C₅H₇O₂ from Hacac, held by O–Cu bonds (Hacac → C₅H₇O₂* + ½ H₂)", "molecules_in_the_cell": 4, "molecules_per_nm2": 2.7, "height_Å": 4.5, "bonds_to_the_face": {"O–Cu": {"for_each_molecule": 3.8, "mean_Å": 2.13}}, "share_of_the_face_hidden_from_above": 0.86, "widest_opening_from_above_Å": 1.4, "widest_opening_with_one_missing_Å": 4.9, "energy_of_adding_the_first_eV": {"r²SCAN+rVV10": -0.77, "rev-vdW-DF2": -0.24, "optB88-vdW": -0.4, "spread": "0.53 eV (69%)"}, "loss_by_H₂": {"equation": "C₅H₇O₂* + H₂ → Hacac + H*", "top_eV": {"r²SCAN+rVV10": 0.47, "rev-vdW-DF2": 0.52, "optB88-vdW": 0.58, "spread": "0.11 eV (23%)"}, "reaction_energy_with_the_by_product_in_the_gas_eV": {"r²SCAN+rVV10": 0.6, "rev-vdW-DF2": 0.32, "optB88-vdW": 0.67, "spread": "0.35 eV (58%)"}, "vibrations": "calculated", "log10_rate_per_molecule_per_second": {"r²SCAN+rVV10": [-2.1, -1.0, -0.3], "rev-vdW-DF2": [-2.7, -1.5, -0.7], "optB88-vdW": [-3.4, -2.1, -1.2], "spread": [1.3, 1.1, 0.9]}, "notes_on_the_results": {"doubts": ["This is of H₂'s binding. No bound state of the whole molecule was found."]}}}, "SiOCH": {"form": "a layer of C₅H₇O₂ from Hacac, held by O–Si bonds, in place of some of the face's OH (Hacac + OH* → C₅H₇O₂* + H₂O)", "doubts": ["Some of these results are doubtful; see the notes after them."], "molecules_in_the_cell": 1, "molecules_per_nm2": 0.7, "height_Å": 2.1, "bonds_to_the_face": {"O–Si": {"for_each_molecule": 2.0, "mean_Å": 1.8}}, "share_of_the_face_hidden_from_above": 0.25, "widest_opening_from_above_Å": 8.6, "face's_protons_left_in_the_cell": {"O–H": 1}, "energy_of_adding_the_first_eV": {"r²SCAN+rVV10": 0.0, "rev-vdW-DF2": 0.04, "optB88-vdW": -0.14, "HSE06-D3(BJ)": -0.03, "ωB97M-V": -0.12, "spread": "0.18 eV"}, "notes_on_the_results": {"doubts": ["By r²SCAN+rVV10 this form wouldn't be taken up in 100 s at 100 Pa and then stay for a second, between 100 and 300 °C, so the layer may not form.", "The layer that we call full hides 25% of the face, not counting the face's own groups, and has an opening 8.6 Å wide. Molecules in another form might fill that."]}}}, "precursor_on_a_full_layer": {"Cu(111)": {"cell": "1.48 nm², with 164 atoms in the slab and its layer, 2×2 k-points and a cutoff of 540 eV", "doubts": ["Some of these results are doubtful; see the notes after them."], "not_searched": ["The clean face's reaction RuCp₂ → Ru(C₅H₅)* + C₅H₅* wasn't searched here.", "The products of an attack at the O that anchors the inhibitor, with a ligand going to the face's Cu didn't keep their bonds as DFT relaxed them."], "whole_molecule": {"shortest_distances_Å": {"its H to the face's Cu": 2.89}, "height_of_its_Ru_above_the_undisturbed_layer's_highest_heavy_atom_Å": 1.2, "bader_charge_of_the_bound_molecule_e": -0.04, "binding_energy_eV": {"r²SCAN+rVV10": -0.59, "rev-vdW-DF2": -0.37, "optB88-vdW": -0.66, "spread": "0.29 eV (49%)"}, "vibrations": "estimated", "desorption": {"log10_prefactor_per_second_at_250_C": 16.3, "log10_rate_constant_per_second": {"r²SCAN+rVV10": [10.6, 11.7, 12.4], "rev-vdW-DF2": ["at once", "at once", "at once"], "optB88-vdW": [9.7, 11.0, 11.8]}}}, "fastest_reaction_by_r²SCAN+rVV10_at_250_C": {"equation": "RuCp₂ → C₁₀H₉Ru* + H*, by C–H scission", "doubts": ["Some of these results are doubtful; see the notes after them."], "sort": "scission of one of its C–H bonds", "lengths_at_its_top_Å": {"C–H, parting": 1.64}, "barrier_eV": {"r²SCAN+rVV10": 1.48, "rev-vdW-DF2": 1.59, "optB88-vdW": 1.69, "spread": "0.21 eV (14%)"}, "top_eV": {"r²SCAN+rVV10": 0.89, "rev-vdW-DF2": 1.22, "optB88-vdW": 1.02, "spread": "0.33 eV (37%)"}, "reaction_energy_eV": {"r²SCAN+rVV10": 0.06, "rev-vdW-DF2": 0.53, "optB88-vdW": 0.34, "spread": "0.47 eV"}, "vibrations": "estimated", "log10_prefactor_per_second_at_250_C": 11.2, "notes_on_the_results": {"doubts": ["By r²SCAN+rVV10 at 250 °C its H could return within a second, so its rate holds only if that H is carried off.", "The search moved inhibitors by up to 2.7 Å across the face, and the energies include that. No barrier to those moves was calculated, so the layer may block more than this shows."]}}, "log10_rate_of_the_fastest_reaction_per_site_per_second": {"r²SCAN+rVV10": [-10.9, -9.1, -7.8], "rev-vdW-DF2": [-14.8, -12.2, -10.4], "optB88-vdW": [-12.5, -10.3, -8.8], "spread": [3.9, 3.1, 2.6]}, "notes_on_the_results": {"doubts": ["The search moved inhibitors by up to 3.9 Å across the face, and the energies include that. No barrier to those moves was calculated, so the layer may block more than this shows."]}}, "SiOCH": "It wasn't calculated, since this layer isn't shown to stay at any of these temperatures, by any of the methods."}, "precursor_on_a_layer_with_one_molecule_missing": {"Cu(111)": {"cell": "1.48 nm², with 150 atoms in the slab and its layer, 2×2 k-points and a cutoff of 540 eV", "not_searched": ["The clean face's reaction RuCp₂ → Ru(C₅H₅)* + C₅H₅* wasn't searched here.", "The products of an attack at the O that anchors the inhibitor, with a ligand going to the face's Cu didn't keep their bonds as DFT relaxed them."], "whole_molecule": {"shortest_distances_Å": {"its H to the face's Cu": 2.68}, "height_of_its_Ru_above_the_undisturbed_layer's_highest_heavy_atom_Å": 0.9, "bader_charge_of_the_bound_molecule_e": -0.05, "binding_energy_eV": {"r²SCAN+rVV10": -1.02, "rev-vdW-DF2": -0.84, "optB88-vdW": -1.12, "spread": "0.28 eV (27%)"}, "vibrations": "estimated", "desorption": {"log10_prefactor_per_second_at_250_C": 16.3, "log10_rate_constant_per_second": {"r²SCAN+rVV10": [5.5, 7.6, 9.0], "rev-vdW-DF2": [7.6, 9.3, 10.4], "optB88-vdW": [4.3, 6.6, 8.1], "spread": [3.3, 2.7, 2.3]}}}, "fastest_reaction_by_r²SCAN+rVV10_at_250_C": {"equation": "RuCp₂ → C₁₀H₉Ru* + H*, by C–H scission", "doubts": ["Some of these results are doubtful; see the notes after them."], "sort": "scission of one of its C–H bonds", "lengths_at_its_top_Å": {"C–H, parting": 1.69}, "barrier_eV": {"r²SCAN+rVV10": 1.35, "rev-vdW-DF2": 1.48, "optB88-vdW": 1.59, "spread": "0.24 eV (18%)"}, "top_eV": {"r²SCAN+rVV10": 0.33, "rev-vdW-DF2": 0.64, "optB88-vdW": 0.47, "spread": "0.31 eV (94%)"}, "reaction_energy_eV": {"r²SCAN+rVV10": -0.65, "rev-vdW-DF2": -0.2, "optB88-vdW": -0.4, "spread": "0.45 eV (69%)"}, "vibrations": "estimated", "log10_prefactor_per_second_at_250_C": 11.8, "notes_on_the_results": {"doubts": ["By r²SCAN+rVV10 at 250 °C its H could return within a second, so its rate holds only if that H is carried off.", "The search moved inhibitors by up to 4.3 Å across the face, and the energies include that. No barrier to those moves was calculated, so the layer may block more than this shows."]}}, "log10_rate_of_the_fastest_reaction_per_site_per_second": {"r²SCAN+rVV10": [-3.6, -3.0, -2.6], "rev-vdW-DF2": [-7.3, -6.0, -5.1], "optB88-vdW": [-5.5, -4.4, -3.7], "spread": [3.7, 3.0, 2.5]}}, "SiOCH": "It wasn't calculated, since this layer isn't shown to stay at any of these temperatures, by any of the methods."}, "comparison": {"about": "These are calculated steps on ideal slabs, and no forecast of whether or where a film grows, even where the methods agree. A rule that we built on such steps called 22 of 50 published cases of selective deposition rightly (44%), where always saying “no selectivity” gets 25. What follows comes from the same states as the rates above. The precursor's uptake is how often an empty site gains it for at least a second. Where the bound molecule stays that long, every collision is assumed to count, less any that a calculated saddle before that state turns back. Otherwise it's the collisions times the chance of its likeliest reaction that leaves its central atom there. It has a range where a product can fall back or carry that atom off, or where the whole molecule, if it ignored its neighbours, would fill most sites but leaves within a second, as the further step that uses that state up takes a second or no time. Where r²SCAN+rVV10 has a by-product leave within that second, its calculated exit is the further step, and gives no range. By our own criterion the inhibitor stays where a lone molecule takes the layer's form within 100 s at 100 Pa, and then can't return to the gas within a second. A form that loses an H to a metal, or an acidic one to a bare metallic nitride's N or a metal's adsorbed O (whose hop to the metal is assumed), stays instead unless it's over 0.2 eV uphill in free energy, with that H adsorbed or gone as H₂ at 0.1 Pa, and always where we lack the H's energy. The layer is then taken to be complete, unless heat removes one of its molecules, or takes one over the top of a scission on a metal (other than a β hydrogen's), within a second, which may only thin it, and the precursor then has no rate. Nor has it where a form that wouldn't last crosses such a top, or loses one of two fragments other than H, sooner than it returns to the gas. Otherwise, where no form stays the surface is taken to be clean, though a few molecules may still break there, and where only another form does, whose layer wasn't calculated, the precursor has no rate. A layer is full by our own cut-off on what a further molecule gains, and a missing molecule's site is as it was before the inhibitor came. Further bonds, cross-links and reactions of a molecule's leftover ligands are left out, and only a few sorts of loss were searched. A form that has given off a by-product is assumed not to return, though on a hydroxylated oxide it might, by taking a neighbouring OH's proton.", "the_inhibitor's_fate": {"Cu(111)": {"note": "These leave out its decomposition, which has no calculated rate.", "r²SCAN+rVV10": ["stays unless it decomposes", "stays unless it decomposes", "stays unless it decomposes"], "rev-vdW-DF2": ["doesn't stay", "doesn't stay", "doesn't stay"], "optB88-vdW": ["reacts too slowly to stay", "stays only if its by-product can't return", "doesn't stay"]}, "SiOCH": {"r²SCAN+rVV10": ["reacts too slowly to stay", "reacts too slowly to stay", "reacts too slowly to stay"], "rev-vdW-DF2": ["reacts too slowly to stay", "reacts too slowly to stay", "reacts too slowly to stay"], "optB88-vdW": ["reacts too slowly to stay", "reacts too slowly to stay", "reacts too slowly to stay"], "HSE06-D3(BJ)": ["reacts too slowly to stay", "reacts too slowly to stay", "reacts too slowly to stay"], "ωB97M-V": ["reacts too slowly to stay", "reacts too slowly to stay", "reacts too slowly to stay"]}}, "log10_of_the_precursor's_uptake_on_Cu(111)_over_that_on_SiOCH": {"without the inhibitor": {"r²SCAN+rVV10": [18.2, 14.0, 11.1], "rev-vdW-DF2": [14.1, 10.6, 8.5], "optB88-vdW": [11.2, 8.3, 6.5], "spread": [7.0, 5.7, 4.6]}}, "at_250_C": {"the inhibitor": "By r²SCAN+rVV10, on Cu(111) the inhibitor stays unless it decomposes, and on SiOCH it reacts too slowly to stay. On Cu(111) the layer's form lasts only if the H that it loses is carried off. On Cu(111) H₂ removes a better-held molecule of the layer in about 10^1 s (C₅H₇O₂* + H₂ → Hacac + H*, +0.6 eV). What that leaves can differ from the calculated gap. On Cu(111) no rate is given for the layer's loss by heat. On SiOCH the inhibitor would react in about 10^4.7 s, so a longer dose or a slightly lower barrier would leave some of it. On SiOCH the inhibitor's own barrier is rough, as its top is no saddle. By rev-vdW-DF2, on Cu(111) it doesn't stay.", "without the inhibitor": "By r²SCAN+rVV10, on Cu(111) the precursor is taken up by reacting (RuCp₂ → C₁₀H₉Ru* + H*, by C–H scission), at about 10^-1 s⁻¹. On Cu(111) that holds only if the H that it loses doesn't return, which is unlikely unless it reacts further, as the step is uphill in free energy even with that H gone as H₂. On SiOCH the precursor is taken up by reacting (O–H* + RuCp₂ → O–Ru(C₅H₅)* + CpH), at under 10^-10 s⁻¹. On SiOCH that reaction may have an easier way than the one that is given, so the rate may be too low. Its calculated uptake is at least tenfold faster on Cu(111) by all 3 methods."}}, "run_times": {"about": "Measured hours of all the calculations that this pair draws on, most of which other records share. A card is a GPU.", "programs": ["dft", "dft", "PET-MAD-S 1.6.0", "dft-python", "simple-dftd3 1.7"], "r²SCAN+rVV10": {"core_hours": 1141.19}, "rev-vdW-DF2": {"core_hours": 102.21}, "optB88-vdW": {"core_hours": 115.92}, "HSE06-D3(BJ)": {"core_hours": 3.76, "card_hours": 0.08}, "ωB97M-V": {"core_hours": 13.33, "card_hours": 0.2}, "searches, and other runs": {"core_hours": 491.65, "card_hours": 0.22}}}